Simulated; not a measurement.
{"formula": "Fe2NbAl", "space_group": "P4/mmm", "property": "Bader charges", "method": {"name": "r²SCAN, with Bader's analysis of the density", "program": "our DFT code", "known_error": "In our tests on over 100 crystals, our DFT code's and VASP's mean charges of an element differed by 0.01 e in the median, and by about 0.3 e at most, in perchlorates, where our DFT code's match a calculation with all the electrons."}, "notes": ["A Bader charge is not an oxidation state: in a salt it's usually smaller, and in an alloy it also counts how the atoms share the space.", "Our own script averages the atoms' charges, and gives any maximum of the density on a bond between two like atoms of a non-metal or metalloid to those atoms.", "Electrons between the atoms, as in an electride, count as an atom's unless the density has a maximum there.", "The remaining notes are on the crystal's structure and ground state.", "r²SCAN puts the magnetic metals Cr, Fe and Co too low in energy beside many of their compounds, so one that has been made can seem unstable, most of all where that element is among its competing phases.", "r²SCAN can give a metal moments that are too large, or that the real one lacks, and can choose the wrong order."], "caution": "The crystal's structure or ground state is in some doubt; see the notes after the results.", "structure": {"cell": {"a": 4.227, "c": 3.038}, "sites": [["Fe", "2e", 0, 0.5, 0.5], ["Nb", "1a", 0, 0, 0], ["Al", "1c", 0.5, 0.5, 0]], "relaxed_in": "r²SCAN", "starting_structure": "a calculated one from the Open Quantum Materials Database"}, "values": {"mean_charges_e": {"Fe": -0.92, "Nb": 0.74, "Al": 1.1}, "mean_basin_volumes_Å3": {"Fe": 15.5, "Nb": 14.2, "Al": 9.2}}, "ground_state": {"method": "r²SCAN", "program": "our DFT code", "energy_above_hull_meV_per_atom": 71, "magnetic_order": "antiferromagnetic"}, "notes_on_the_results": {"notes": ["The remaining notes are on the crystal's structure and ground state.", "Another structure of this formula, one from the Materials Project in space group Fm-3m, lies 54 meV per atom below the crystal."]}, "run_times": {"this_property": ["Our DFT code, r²SCAN single point with Bader charges (8 atoms, 810 k-points, spin-polarised): 90 s on 4 vCPUs (Intel Xeon)."]}}